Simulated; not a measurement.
{"formula": "Bi2Te3", "space_group": "R-3m", "property": "a dopant's or impurity's charge states, levels and formation energy", "of": {"defect": "interstitial Ag"}, "series": ["Guests between the atoms in Bi2Te3 (R-3m)", "Ag between the atoms in different crystals"], "results": {"r²SCAN+rVV10": {"method": {"name": "r²SCAN+rVV10 supercell at one k-point, searched from several starting structures in PBEsol, corrected for its size, and set against HSE06's band edges, with the energies of the states that are stable or nearly so from a larger supercell of 95 atoms at four k-points", "program": "VASP 6.6.1 for the supercells and the alignment of the band edges, and our DFT code for the host's permittivities, gap in HSE06 and competing phases, with our own scripts for the search, the relaxations and the size correction", "known_error": "As it's run here, against 10 measured levels of interstitials (all in Si or Ge), this method was 0.08 eV off on average, or 7% of the gap (18% at worst), where guessing mid-gap is 27% off. Any that it didn't find in the gap (2) count as at its edge. That passed our mark. As it's run here, against 33 measured levels of 4d and 5d metals on a site (21 in Si or Ge), this method was 0.18 eV off on average, or 14% of the gap (35% at worst), and mostly too high, where guessing mid-gap is 26% off. Any that it didn't find in the gap (5) count as at its edge. That passed our mark. For impurities of all sorts it missed our pass mark in Ge, since it lacked over a fifth of the levels and it often mistook the change from one guest to another: 29 levels were 24% of the gap off on average, and mostly too high. The tests of the method as it's run here weren't blind: the calculation, and our rules for which values count, were refined after results on those cases had been seen, though nothing was fitted to them. Formation energies were checked only for 8 interstitial 3d metals in Si, and were 0.43 eV (16%) from measured ones on average, and mostly too low.", "formation_energies": "They are VASP's, all lowered by 0.03 eV, which is our DFT code's difference from it on single points at a charge of +1, each with its own elements. That is because VASP's PAW files here are lighter."}, "values": {"host_band_gap_in_HSE06_eV": 0.84, "stable_charges": [1, 0], "transition_levels": [{"charges": "+1/0", "rests_on": "a hydrogen-like model with r²SCAN's band mass", "above_valence_band_eV": 0.84, "below_conduction_band_eV": 0.0, "kind": "shallow donor"}], "formation_energy_with_fermi_level_at_valence_band_top_eV": {"+1": -0.11, "0": 0.73}, "formation_energy_with_fermi_level_in_mid_gap_eV": 0.31, "growth_for_these_energies": {"favours_the_defect": "most", "chemical_potentials_from_elements_at_0_K_eV": {"Ag": 0.0}, "in_equilibrium_with": ["elemental Ag"]}}, "bader_charges": {"method": "Bader's partition of r²SCAN+rVV10's density in our DFT code, on VASP's structures and spins, in units of e. They are usually much smaller than formal charges.", "by_the_cell's_charge": {"+1": {"guest": 0.2, "nearest_neighbours": [{"element": "Bi", "count": 2, "mean_charge": 0.77, "in_the_perfect_crystal": 0.74}, {"element": "Te", "count": 6, "mean_charge": -0.41, "in_the_perfect_crystal": -0.42}]}}}, "second_code": {"method": "Our DFT code repeated the stable states in r²SCAN+rVV10 as single points on VASP's structures and spins, with its own PAW files and its own energies of the elements. It then searched each for a lower electronic state, with the spin free and the atoms held. The structures, the band edges, any change in a larger supercell and any hydrogen-like estimate are taken from the first calculation, so those aren't checked.", "formation_energy_from_the_elements_in_mid_gap": {"VASP_eV": 0.34, "dft_eV": 0.31, "difference_as_percent": -7.7}, "search_by_charge": {"+1": "It found no state more than 0.05 eV lower."}}}, "HSE06": {"method": {"name": "HSE06 supercell at one k-point, with the atoms relaxed from where r²SCAN+rVV10 left them after a search in PBEsol, and corrected for its size, with r²SCAN+rVV10's changes of energy in a larger supercell of 95 atoms at four k-points", "program": "Our DFT code, after the semilocal runs in VASP 6.6.1, with our own scripts for the search, the relaxations and the size correction", "known_error": "As it's run here, against 9 measured levels of interstitials (all in Si or Ge), this method was 0.13 eV off on average, or 12% of the gap (28% at worst), where guessing mid-gap is 26% off. Any that it didn't find in the gap (2) count as at its edge. That missed our pass mark, since it lacked over a fifth of the levels. It gave no value for 1 more. As it's run here, against 33 measured levels of 4d and 5d metals on a site (21 in Si or Ge), this method was 0.12 eV off on average, or 10% of the gap (32% at worst), and mostly too high, where guessing mid-gap is 26% off. Any that it didn't find in the gap (6) count as at its edge. That passed our mark. For impurities of all sorts it missed our pass mark in Ge, since it lacked over a fifth of the levels and it often mistook the change from one guest to another: 30 levels were 24% of the gap off on average, and mostly too high. The tests of the method as it's run here weren't blind: the calculation, and our rules for which values count, were refined after results on those cases had been seen, though nothing was fitted to them."}, "values": {"host_band_gap_eV": 0.86, "stable_charges": [1, 0], "transition_levels": [{"charges": "+1/0", "rests_on": "a hydrogen-like model with r²SCAN's band mass", "above_valence_band_eV": 0.86, "below_conduction_band_eV": 0.0, "kind": "shallow donor"}]}}, "DD-RSH-CAM": {"method": {"name": "DD-RSH-CAM supercell at one k-point, with the atoms relaxed from where r²SCAN+rVV10 left them after a search in PBEsol, and corrected for its size, with r²SCAN+rVV10's changes of energy in a larger supercell of 95 atoms at four k-points", "program": "Our DFT code, after the semilocal runs in VASP 6.6.1, with our own scripts for the search, the relaxations and the size correction", "known_error": "As it's run here, against 9 measured levels of interstitials (all in Si or Ge), this method was 0.23 eV off on average, or 20% of the gap (54% at worst), and mostly too high, where guessing mid-gap is 26% off. Any that it didn't find in the gap (2) count as at its edge. That missed our pass mark, since it lacked over a fifth of the levels. It gave no value for 1 more. As it's run here, against 31 measured levels of 4d and 5d metals on a site (21 in Si or Ge), this method was 0.17 eV off on average, or 13% of the gap (32% at worst), and mostly too high, where guessing mid-gap is 25% off. Any that it didn't find in the gap (6) count as at its edge. That passed our mark. It gave no value for 2 more. For impurities of all sorts it missed our pass mark in Ge, since it lacked over a fifth of the levels and it often mistook the change from one guest to another: 30 levels were 23% of the gap off on average, and mostly too high. The tests of the method as it's run here weren't blind: the calculation, and our rules for which values count, were refined after results on those cases had been seen, though nothing was fitted to them."}, "values": {"host_band_gap_eV": 0.7, "stable_charges": [1, 0], "transition_levels": [{"charges": "+1/0", "rests_on": "a hydrogen-like model with r²SCAN's band mass", "above_valence_band_eV": 0.7, "below_conduction_band_eV": 0.0, "kind": "shallow donor"}]}}}, "agreement": "The functionals r²SCAN+rVV10, HSE06 and DD-RSH-CAM agree that this defect can turn positive (a donor level), and that it is stable at a charge of +1 and 0. A level counts here however deep it is, and needn't dope the crystal. The one level that can be compared is (+1/0): r²SCAN+rVV10, HSE06 and DD-RSH-CAM make it shallow by the same hydrogen-like model, and differ by under 1% of the gap. These results aren't independent: the hybrids start from r²SCAN+rVV10's structures and spins, or from each other's, and try no other charge, and r²SCAN+rVV10 takes HSE06's band edges.", "formation_energy_from_the_elements_in_mid_gap": {"about": "The guest comes from its element at 0 K, and any atom that it replaces returns to its own, so no compound limits their chemical potentials. The Fermi level is in the middle of HSE06's gap, and each method has its own lowest charge there. The elements have r²SCAN's structures and magnetic orders in each method, but for weak moments and moves worth under 0.05 eV, and any change that r²SCAN found in a larger supercell is added in each. Unless it's noted otherwise, the r²SCAN and rev-vdW-DF2 values are VASP's, shifted by our DFT code's difference from it on single points in r²SCAN. The HSE06 value comes from the same code and supercells as its levels, with no dispersion forces. The rev-vdW-DF2 value comes from single points in VASP on r²SCAN's structures and spins, at each charge within 0.5 eV of the lowest in r²SCAN. HSE06's and rev-vdW-DF2's formation energies haven't been checked against measurements.", "r²SCAN+rVV10": {"program": "VASP, shifted towards our DFT code", "charge": 1, "energy_eV": 0.31}, "HSE06": {"program": "our DFT code", "charge": 1, "energy_eV": 0.17, "by_charge_with_fermi_level_at_valence_band_top_eV": {"+1": -0.26}}, "rev-vdW-DF2": {"program": "VASP, shifted towards our DFT code", "charge": 1, "energy_eV": 0.35}, "agreement": {"on_the_sign": "they agree", "spread_eV": 0.18, "spread_as_percent_of_the_mean_size": 65}}, "explaining_quantities": {"about": "These are for the first supercell, and the charges that came out stable, except those whose energy is only an estimate. Each functional relaxes from the last one's structure, and stops once it's predicted to gain under 8 meV more (16 in r²SCAN, after its first step), so distances may be a few hundredths of an Å off its own minimum, or still the last one's. One k-point can split bonds that should be equal, by as much as 6% for a soft centre in a narrow gap, and so a splitting of that size doesn't show a real distortion. A guest's move off its site may be false too. Orbitals are Kohn–Sham ones at the supercell's one k-point, which misses the band edges, and count from that functional's own valence-band top with no correction for the cell's charge, so they aren't transition levels. The nearest atoms needn't all be bonded.", "host_band_edges_on_r²SCAN+rVV10's_structure_with_the_mean_potentials_aligned": {"r²SCAN+rVV10": {"valence_band_top_eV": 0.0, "conduction_band_bottom_eV": 0.66}, "HSE06": {"valence_band_top_eV": -0.18, "conduction_band_bottom_eV": 0.66}}, "host_static_permittivity_in_r²SCAN_principal_values": [23.5, 102.9, 102.9], "r²SCAN+rVV10": {"moments_and_shares": "within VASP's atomic spheres", "by_charge": {"+1": {"no_atom_moved_in_this_functional": true, "nearest_atoms_Å": {"Te": [2.92, 2.93, 2.94, 2.96, 2.98, 2.98], "Bi": [3.3, 3.32]}, "largest_move_of_a_host_atom_Å": 0.14, "the_cell's_moment_μB": 0, "highest_filled_orbital": {"eV": -0.31, "percent_on_the_guest": 2}, "lowest_empty_orbital": {"eV": 1.12, "percent_on_the_guest": 3}}}}, "HSE06": {"moments_and_shares": "Hirshfeld's and Voronoi's, in our DFT code", "by_charge": {"+1": {"nearest_atoms_Å": {"Te": [2.95, 2.95, 2.97, 2.99, 3.0, 3.01], "Bi": [3.33, 3.34]}, "largest_move_of_a_host_atom_Å": 0.15, "the_cell's_moment_μB": 0, "highest_filled_orbital": {"eV": -0.29, "percent_on_the_guest": 1}, "lowest_empty_orbital": {"eV": 1.41, "percent_on_the_guest": 2}}}}, "DD-RSH-CAM": {"moments_and_shares": "Hirshfeld's and Voronoi's, in our DFT code", "by_charge": {"+1": {"nearest_atoms_Å": {"Te": [2.95, 2.95, 2.97, 2.99, 3.01, 3.01], "Bi": [3.32, 3.33]}, "largest_move_of_a_host_atom_Å": 0.16, "the_cell's_moment_μB": 0, "highest_filled_orbital": {"eV": -0.33, "percent_on_the_guest": 1}, "lowest_empty_orbital": {"eV": 1.23, "percent_on_the_guest": 2}}}}}, "structure": {"host": {"relaxed_in": "r²SCAN+rVV10", "relaxed_by": "our DFT code", "cell": {"a": 4.395, "c": 31.38}, "sites": [["Bi", "6c", 0, 0, 0.3984], ["Te", "3a", 0, 0, 0], ["Te", "6c", 0, 0, 0.2137]], "starting_structure": "a measured one from the Crystallography Open Database"}, "defect_in_r²SCAN+rVV10": {"supercell_vectors_Å": [[-10.987, 3.806, 0.0], [-2.197, 6.344, -10.46], [-2.197, -8.881, -10.46]], "the_16_nearest_atoms_from_the_guest_by_charge_Å": {"+1": [["Te", 0.0, -2.5, 1.51], ["Te", -0.01, 2.52, -1.48], ["Te", 2.18, -1.31, -1.48], ["Te", -2.19, 1.32, 1.49], ["Te", -2.26, -1.29, -1.46], ["Te", 2.24, 1.31, 1.47], ["Bi", -0.03, 0.0, -3.3], ["Bi", 0.02, 0.02, 3.32], ["Te", 4.38, 2.5, -1.4], ["Te", -4.4, -2.47, 1.42], ["Te", 4.42, -2.48, 1.43], ["Te", -4.43, 2.5, -1.42], ["Te", -0.04, -5.12, -1.4], ["Te", 0.03, 5.14, 1.42], ["Bi", 4.4, 0.0, -3.16], ["Bi", -2.2, -3.83, -3.16]]}}}, "notes": {"on all the methods": ["Charges from +3 to −1 were calculated, in a supercell of 50 atoms whose images lie 11.6 Å apart. There, at one mean-value k-point, away from Γ, VASP relaxed 44 defect structures with PBEsol, and then, with r²SCAN+rVV10, the best at each charge that the defect held. A relaxation stops, often at its first step in the second functional, once it is predicted to gain under 4 meV more in the first or 8 meV in the second (16 after its first step), and that gain is counted. One that runs out of steps may have up to 50 meV left. The size correction (after Kumagai and Oba) uses a static permittivity of 23 to 103 by axis. Of the structures in PBEsol, 24 began from random places, at a charge of +1. An earlier best structure at each such charge was also relaxed further in PBEsol, towards a tolerance of 0.2 meV. Where PBEsol left other forms near the best there, the lowest few were relaxed in r²SCAN+rVV10 too. Last, one in PBEsol began from the best structure of a nearby charge. That stage found no clearly lower state that is counted.", "Only its likeliest places and some random ones were calculated, so a lower one may have been missed.", "A guest that takes a host atom's site, and leaves that atom between the others, can count as this defect too, but the search often misses such forms. The values aren't compared with those of the two as separate defects, which may cost less.", "Only the nearest neighbours are listed, so longer bonds may be left out.", "Every value leaves out spin–orbit coupling, which in r²SCAN+rVV10 narrows the host's gap by 0.60 eV (88%).", "The host was relaxed with its symmetry kept. On a coarser k-mesh that both codes took, VASP's gap with the supercell's PAW files differs from our DFT code's in HSE06 by −0.060 eV (−7.1%), and in DD-RSH-CAM by −0.023 eV (−3.4%). The conduction-band bottom is set by our DFT code's gap, so depths below it from VASP's cells would change by as much against VASP's own.", "DD-RSH-CAM's share of exact exchange comes from the electronic permittivity in r²SCAN, and wasn't made self-consistent. Fitted to the screening in the random-phase approximation on r²SCAN's bands, its inverse range is 1.16 Å⁻¹.", "Spin–orbit coupling closes the host's gap in r²SCAN, or nearly does, and may invert its bands, so that gap's change may understate how far the edges move.", "The search can still miss a lower structure. In 91 settled defects of a random sample, twelve further random starting structures at each charge that they held lowered the least energy at some Fermi level by over 0.1 eV in 11, in r²SCAN's first supercell. The median of those falls was 0.4 eV (17% of the gap), and the largest 1.9 eV. Counting unstable charges too, 27 of 424 states fell by over 0.1 eV. This record's search had one more round than was tested there, and how often that still misses a structure wasn't measured.", "To scale any error here, 0.1 eV is 12% of this crystal's gap in HSE06. The tests and other runs of ours that the methods' notes cite mostly used earlier builds of the programs."], "on r²SCAN+rVV10": ["Aligned by the mean electrostatic potential, HSE06's valence-band top lies 0.18 eV below r²SCAN+rVV10's, and its conduction-band bottom level with r²SCAN+rVV10's, whose gap is 0.66 eV with the supercell's settings. Unless it is said below, a deep level stays put while those edges move, so its depth changes by that edge's shift.", "With r²SCAN+rVV10, VASP also relaxed the states that are stable or nearly so in a larger supercell, of 95 atoms whose images lie 15.2 Å apart, and corrected them likewise. That changed their energies by 0.00 eV at +1. In that cell they and the perfect crystal were last relaxed with four k-points in place of one, which by itself changed their energies by up to 0.05 eV. The results include those changes, while the structures are the first cell's. Any other charge takes the change of the nearest one that was repeated. Counting from the valence-band top, the first cell alone gave (+1/0) shallow, under 0.01 eV from the conduction-band bottom by a hydrogen-like model.", "The level (+1/0) is shallow: no deeper state of its electron was found by a search that began in PBEsol, and a hydrogen-like model with a calculated band mass of 0.18 free-electron masses binds it by under 0.01 eV.", "At a charge of +1, it has 6 Te at 2.92 to 2.98 Å and 2 Bi at 3.31 Å.", "Where Ag has a partly filled d or f shell, its levels are less sure, since r²SCAN misplaces such a shell.", "With the Fermi level at the valence-band top, the formation energy is 2.65 eV at a charge of −1. By these runs that charge is never stable, and in a larger cell the defect may not keep it.", "With the Fermi level less than 0.11 eV above the valence-band top its energy is below zero, so it would form until it had pushed the Fermi level back.", "The chemical potentials rest on energies at 0 K in r²SCAN+rVV10, by our DFT code, of the elements, the host and any competing phases, each relaxed within its symmetry and searched for lower magnetic states in small cells. Those phases were picked from lists of known and predicted crystals by earlier calculations and learned potentials' estimates, so one may have been missed. Unmeasured cells that seem to be only the host with a little of the guest weren't counted."], "on HSE06": ["Our DFT code then relaxed the perfect cell and three of the defect's structures in HSE06, on the same lattice but without dispersion forces. The perfect cell's atoms moved by up to 0.03 Å, which gained 0.03 eV, and the defect's structures were given the same moves beforehand. The valence-band top and the gap of 0.86 eV are HSE06's by our DFT code for the crystal's own cell, whose atoms were relaxed likewise, but on a k-mesh and with its symmetry kept. That widened the gap by 0.02 eV.", "At each structure's end our DFT code searched for a lower electronic state, with the net spin free. The atoms were held in that search, so it can miss a state that is lower only once they have moved. For the states that count it found none more than 0.03 eV lower.", "With r²SCAN+rVV10, VASP also relaxed the states that are stable or nearly so in a larger supercell, of 95 atoms whose images lie 15.2 Å apart, and corrected them likewise. That changed their energies by 0.00 eV at +1. In that cell they and the perfect crystal were last relaxed with four k-points in place of one, which by itself changed their energies by up to 0.05 eV. HSE06 wasn't run in that cell, and its energies at those charges are given the same changes. Any other charge takes the change of the nearest one that was repeated.", "As the Fermi level rises through the gap, the defect's charge goes from +1 to 0. (+1/0) is shallow: no deeper state of its electron was found, and a hydrogen-like model with a calculated band mass of 0.18 free-electron masses binds it by under 0.01 eV. No negative state was found to be stable in the gap.", "Counting from the valence-band top, the study from r²SCAN+rVV10's energies, in HSE06's gap of 0.84 eV on r²SCAN's structure, has (+1/0) shallow, under 0.01 eV from the conduction-band bottom by a hydrogen-like model.", "At a charge of +1, it has 6 Te at 2.95 to 3.01 Å and 2 Bi at 3.33 Å.", "In HSE06 some of the charge is in a band at a charge of 0, so that state is left out.", "The defect's own relaxation in HSE06 gained 0.00 eV at +1 and 0.02 eV at −1.", "Where Ag has a partly filled d or f shell, its levels are less sure, since its starting structures and spins come from semilocal functionals, and a hybrid too can misplace such a shell.", "These further numbers aren't settled. A state at a charge of 0 isn't counted, since some of the charge is in a band. If it is counted, then by HSE06's own states, at +1, 0 and −1, (+1/0) lies 0.44 eV inside the conduction band. The energy of so spread an electron depends on the cell. At its one k-point, the perfect crystal's lowest empty level lies 0.58 eV above the conduction-band bottom, and the electron gains up to 0.07 eV by exchange with itself.", "A shallow level's depth isn't the hybrid's own, since the model takes the mass and permittivity that the study in r²SCAN used."], "on DD-RSH-CAM": ["Our DFT code then relaxed the perfect cell and three of the defect's structures in DD-RSH-CAM, on the same lattice but without dispersion forces. The perfect cell's atoms hardly moved. The valence-band top and the gap of 0.70 eV are DD-RSH-CAM's by our DFT code for the crystal's own cell, whose atoms were relaxed likewise, but on a k-mesh and with its symmetry kept. That hardly changed the gap. DD-RSH-CAM's share of exact exchange falls from 100% at short range to 4% at long range, which is the inverse of the crystal's electronic permittivity, and is half way between at 0.4 Å.", "At each structure's end our DFT code searched for a lower electronic state, with the net spin free. The atoms were held in that search, so it can miss a state that is lower only once they have moved. For the states that count it found none more than 0.03 eV lower.", "With r²SCAN+rVV10, VASP also relaxed the states that are stable or nearly so in a larger supercell, of 95 atoms whose images lie 15.2 Å apart, and corrected them likewise. That changed their energies by 0.00 eV at +1. In that cell they and the perfect crystal were last relaxed with four k-points in place of one, which by itself changed their energies by up to 0.05 eV. DD-RSH-CAM wasn't run in that cell, and its energies at those charges are given the same changes. Any other charge takes the change of the nearest one that was repeated.", "As the Fermi level rises through the gap, the defect's charge goes from +1 to 0. (+1/0) is shallow: no deeper state of its electron was found, and a hydrogen-like model with a calculated band mass of 0.18 free-electron masses binds it by under 0.01 eV. No negative state was found to be stable in the gap.", "Counting from the valence-band top, the study from r²SCAN+rVV10's energies, in HSE06's gap of 0.8 eV, has (+1/0) shallow, under 0.01 eV from the conduction-band bottom by a hydrogen-like model.", "At a charge of +1, it has 6 Te at 2.95 to 3.01 Å and 2 Bi at 3.33 Å.", "In DD-RSH-CAM some of the charge is in a band at a charge of 0, so that state is left out.", "The defect's own relaxation in DD-RSH-CAM gained 0.02 eV at +1 and 0.02 eV at −1.", "Where Ag has a partly filled d or f shell, its levels are less sure, since its starting structures and spins come from semilocal functionals, and a hybrid too can misplace such a shell.", "These further numbers aren't settled. A state at a charge of 0 isn't counted, since some of the charge is in a band. If it is counted, then by DD-RSH-CAM's own states, at +1, 0 and −1, (+1/0) lies 0.43 eV inside the conduction band. The energy of so spread an electron depends on the cell. At its one k-point, the perfect crystal's lowest empty level lies 0.57 eV above the conduction-band bottom, and the electron gains up to 0.07 eV by exchange with itself.", "A shallow level's depth isn't the hybrid's own, since the model takes the mass and permittivity that the study in r²SCAN used."]}, "run_times": ["HSE06 single point, with a search for lower states, in our DFT code (50 atoms): 452 s on 8 vCPUs (Intel Xeon).", "HSE06 relaxation, with a search for lower states, in our DFT code, 4 runs (50 to 51 atoms): 443 to 1,218 s each on 8 vCPUs (Intel Xeon).", "HSE06 band edges of the host in our DFT code, 2 runs (5 atoms): 8 to 10 s each on 16 vCPUs (AMD EPYC).", "HSE06 relaxation of the host's own cell in our DFT code (5 atoms): 56 s on 8 vCPUs (Intel Xeon).", "DD-RSH-CAM single point, with a search for lower states, in our DFT code (50 atoms): 494 s on 8 vCPUs (AMD EPYC).", "DD-RSH-CAM relaxation, with a search for lower states, in our DFT code, 4 runs (50 to 51 atoms): 234 to 923 s each on 8 vCPUs (AMD EPYC, Intel Xeon).", "DD-RSH-CAM band edges of the host in our DFT code (5 atoms): 10 s on 16 vCPUs (AMD EPYC).", "DD-RSH-CAM relaxation of the host's own cell in our DFT code (5 atoms): 15 s on 8 vCPUs (AMD EPYC).", "HSE06 single point of a reference in our DFT code (1 atoms): 9 s on 8 vCPUs (AMD EPYC).", "r²SCAN+rVV10 single point, with a search for lower states, in our DFT code, 2 runs (50 to 51 atoms): 123 to 306 s each on 8 vCPUs (Intel Xeon).", "r²SCAN+rVV10 single point of a reference in our DFT code (1 atoms): 4 s on 8 vCPUs (AMD EPYC)."]}